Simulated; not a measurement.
{"formula": "Y3Te4", "space_group": "Pbam", "property": "band gap", "method": {"name": "HSE06, without phonons or spin–orbit coupling, but for the values that name the coupling", "program": "dft", "known_error": "In our tests HSE06 closed several narrow gaps, of up to 0.3 eV, and an optical one of 0.75 eV. A zero can also be false where the real crystal has a lower symmetry."}, "notes": ["The calculation keeps the crystal's symmetry, so it could miss a gap that needs orbitals or charges to order, or atoms to pair."], "structure": {"cell": {"a": 7.231, "b": 14.933, "c": 4.339}, "sites": [["Y", "2a", 0, 0, 0], ["Y", "4h", 0.0122, 0.2495, 0.5], ["Te", "4g", 0.2376, 0.6638, 0], ["Te", "4h", 0.2415, 0.916, 0.5]], "relaxed_in": "r²SCAN+rVV10", "starting_structure": "a calculated one from the Open Quantum Materials Database"}, "values": {"band_gap_eV": 0.0, "band_gap_with_spin_orbit_eV": 0.0}, "ground_state": {"method": "r²SCAN+rVV10", "program": "dft", "energy_above_hull_meV_per_atom": 25, "band_gap_eV": 0.0, "band_gap_with_spin_orbit_eV": 0.0, "magnetic_order": "none"}, "notes_on_the_results": {"notes": ["When HSE06 is made self-consistent with spin–orbit coupling, there is still no gap.", "The remaining notes are on the crystal's structure and ground state.", "The crystal lies 25 meV per atom above another structure of this formula, one built by analogy with a form of Y₃Te₂Se₂, in space group C2/m."]}, "run_times": {"this_property": ["HSE06 single point with band energies (14 atoms, 30 k-points, bands at 10 k-points): 35 s on 32 vCPUs (AMD EPYC).", "r²SCAN+SOC single point with band energies (14 atoms, 64 k-points, with a search for the band edges over many further k-points): 89 s on 16 vCPUs (Intel Xeon).", "HSE06+SOC single point with band energies (14 atoms, 30 k-points, bands at 3 k-points): 20 min on 8 vCPUs (Intel Xeon).", "r²SCAN single point (14 atoms, 24 k-points): 21 s on 4 vCPUs (Intel Xeon).", "r²SCAN single point (14 atoms, 216 k-points): 16 s on 16 vCPUs (Intel Xeon).", "r²SCAN single point with band energies (14 atoms, 96 k-points, bands at 126 k-points): 19 s on 16 vCPUs (AMD EPYC).", "Together these used 3.6 vCPU-hours."]}}